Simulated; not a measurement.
{"formula": "Sc5Ge2Bi", "space_group": "I4/mcm", "property": "orbital make-up of the electronic states", "method": {"name": "r²SCAN, with Löwdin's projections of the states", "program": "our DFT code", "known_error": "In our tests on 61 crystals, our DFT code and VASP agreed within 0.05 eV on a centre and 1 point on a share nine times in ten, but another choice of orbitals often changes a share by 10 to 60% of itself, and typically moves a centre by 0.1 eV, or by 0.3 for an early metal's d and 0.7 for a metal's p."}, "notes": ["Our DFT code projects the states on free atoms' orbitals, made orthogonal by Löwdin's method, and our own script averages over energy, so counts and shares are approximate.", "A shell's centre is the mean energy of the middle 80% of its filled states, over all its element's atoms, and its marks are the means around their 10% and 90% points. Its count includes its share of the bonds, so a formally empty shell has one too.", "Energies are from the Fermi level, and states are counted down to −17 eV. A shell may have gaps between its marks, so its centre is a mean and needn't be a level. Weight in a distant band can pull a mark far out, and the centre too.", "Densities of states are of both spins, and are converged to about 5%, except beside narrow peaks and in dips. Those at the Fermi level are averaged over about 0.1 eV, so beside a steep edge they take in its tail.", "The rest of the states lies in shells that aren't named, such as most elements' outer s, or in no orbital, as between the atoms. Most metals' empty p shells aren't projected on, so their neighbours' counts and shares take in part of that weight.", "The d shell of Sc is wide enough to take in part of the neighbours' states, so its weight in the filled states and at the Fermi level can be too high.", "These states are calculated without spin–orbit coupling, which would split Bi 6p.", "The remaining notes are on the crystal's structure and ground state.", "r²SCAN can give a metal moments that are too large, or that the real one lacks, and can choose the wrong order."], "structure": {"cell": {"a": 7.368, "c": 12.804}, "sites": [["Sc", "4c", 0, 0, 0], ["Sc", "16l", 0.1543, 0.6543, 0.1407], ["Ge", "8h", 0.3513, 0.8513, 0], ["Bi", "4a", 0, 0, 0.25]], "relaxed_in": "r²SCAN", "starting_structure": "a calculated one from the Alexandria database"}, "values": {"filled_shells": {"Sc 3d": {"electrons_per_atom": 1.9, "centre_eV": -1.64, "lower_mark_eV": -5.3, "upper_mark_eV": -0.2}, "Ge 4s": {"electrons_per_atom": 1.4, "centre_eV": -8.77, "lower_mark_eV": -9.7, "upper_mark_eV": -6.4}, "Ge 4p": {"electrons_per_atom": 3.4, "centre_eV": -2.57, "lower_mark_eV": -4.4, "upper_mark_eV": -1.2}, "Bi 6s": {"electrons_per_atom": 1.6, "centre_eV": -11.73, "lower_mark_eV": -11.9, "upper_mark_eV": -10.3}, "Bi 6p": {"electrons_per_atom": 4.0, "centre_eV": -3.32, "lower_mark_eV": -4.6, "upper_mark_eV": -1.8}}, "states_at_the_fermi_level_per_eV_per_atom": 0.69, "mean_states_per_eV_per_atom_in_ranges_from_the_fermi_level": {"−1.5 to 0 eV": 0.51, "−0.3 to 0 eV": 0.79, "0 to 0.3 eV": 0.69, "0 to 1.5 eV": 0.81}, "shares_at_the_fermi_level_percent": {"Sc 3d": 87, "Ge 4p": 5, "Bi 6p": 1, "the rest": 7}, "states_at_the_fermi_level_per_eV_per_atom_of_its_element": {"Sc 3d": 0.95, "Ge 4s": 0.004, "Ge 4p": 0.13, "Bi 6s": 0.003, "Bi 6p": 0.043}}, "ground_state": {"method": "r²SCAN", "program": "our DFT code", "energy_above_hull_meV_per_atom": 46, "magnetic_order": "ferromagnetic"}, "notes_on_the_results": {"notes": ["Within 1.5 eV of the Fermi level the density of states, per eV and atom and averaged over about 0.1 eV, is highest (1.19) at +0.50 eV. It stays above half of that from −0.53 to +1.23 eV. Within 1.5 eV of the Fermi level it is lowest (0.14) at −1.40 eV."]}, "run_times": {"this_property": ["Our DFT code, r²SCAN single point with density of states (16 atoms, 6×6×6 k-mesh, 11×11×11 k-mesh for the density of states, spin-polarised): 70 s on 16 vCPUs (AMD EPYC)."]}}